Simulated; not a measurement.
{"formula": "YbRu4B4", "space_group": "I4_1/acd", "property": "Mössbauer parameters", "of": {"nucleus": "99Ru"}, "method": {"name": "r²SCAN", "program": "dft", "known_error": "In our tests its isomer shifts missed 11 measured ones by 0.06 mm/s on average, of a range of 1.9."}, "notes": ["The parameters are for atoms at rest. Velocities are for the γ ray of 89.4 keV. The coupling is eQVzz, for the excited level's tabulated quadrupole moment Q of +231 mb (Stone, IAEA, INDC(NDS)-0833, 2021).", "The hyperfine field rests on the calculated magnetic order, leaves out its orbital and dipolar parts, which can be as large, and isn't given as a value. In our tests on two oxides, with parallel spins, it was 0.9 and 2.9 times the measured one.", "The isomer shift is against Ru metal, from the density at the nucleus by a straight line that is fitted to the measured shifts of 11 sites. Four of those are complex ions, which we calculated in salts of our own choice. We haven't compared this nucleus's calculated couplings with measured ones.", "Spin–orbit coupling is left out, which can move the gradients at and beside Yb. In our tests it moved some heavy elements' by next to nothing, and Bi's in Bi₂Se₃ by over half.", "The gradients are those of the magnetic state, whose order, uneven filling of the orbitals or slight distortion can give a site a gradient or an asymmetry that the structure's symmetry forbids.", "The remaining notes are on the crystal's structure and ground state.", "r²SCAN binds trivalent Yb too weakly, by about 0.6 eV for each Yb atom beyond its usual error, and divalent YbCl₂ by 0.4, in our tests against measurement. It also puts Yb's filled 4f levels too high, which narrows the gap of a compound of divalent Yb or closes it.", "r²SCAN can give a metal moments that are too large, or that the real one lacks, and can choose the wrong order."], "caution": "The crystal's structure or ground state is in some doubt; see the notes after the results.", "structure": {"origin_choice": 2, "cell": {"a": 7.424, "c": 14.982}, "sites": [["Yb", "8b", 0, 0.25, 0.125], ["Ru", "32g", 0.1149, 0.1001, 0.4369], ["B", "32g", 0.139, 0.0825, 0.2939]], "relaxed_in": "r²SCAN", "starting_structure": "a calculated one from the Materials Project"}, "values": {"sites": {"Ru": {"isomer_shift_mm_per_s": -0.22, "quadrupole_coupling_mm_per_s": -0.5, "Vzz_1e21_V_per_m2": -6.39, "asymmetry": 0.5, "Vzz_axis": "at 72° to its shortest bond (to B)", "contact_hyperfine_field_T": null}}}, "ground_state": {"method": "r²SCAN", "program": "dft", "energy_above_hull_meV_per_atom": 11, "magnetic_order": "antiferromagnetic", "kind_of_order_is_decided_in_this_method": false}, "notes_on_the_results": {"notes": ["At Ru the calculation gives a contact hyperfine field of size 0.4 T.", "By Löwdin's projections, Ru's d orbitals hold 7.21 electrons, and dxy + dx²−y² − (dxz + dyz)/2 − dz² is +0.09, with z along the axis of Vzz. These counts move charge from anions to cations, so they compare only between sites with like neighbours, and to about 0.03 electron. A positive imbalance makes Vzz more positive, but uneven p orbitals, which aren't counted, often outweigh it.", "The remaining notes are on the crystal's structure and ground state.", "The magnetic order is undecided, since the lowest states are too close to rank with confidence."]}, "run_times": {"this_property": ["r²SCAN single point with electric field gradients (36 atoms, 245 k-points, spin-polarised): 5.2 min on 16 vCPUs (AMD EPYC).", "r²SCAN single point with electric field gradients (36 atoms, 147 k-points, spin-polarised): 3.0 min on 32 vCPUs (Intel Xeon).", "r²SCAN single point (36 atoms, 245 k-points, spin-polarised): 4.1 min on 16 vCPUs (AMD EPYC).", "Together these used 4.1 vCPU-hours."]}}